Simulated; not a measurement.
{"formula": "Cu4ZrSe4", "space_group": "I-42m", "property": "dielectric response", "method": {"name": "r²SCAN perturbation theory, at 0 K", "program": "dft", "known_error": "In our tests against measurements, in r²SCAN, electronic permittivities over 5, in transition metals' compounds, were typically 16% too high (12 crystals), and static ones under 20 in those compounds were 13% off (10, mostly measured at room temperature)."}, "notes": ["Our six compounds of Cu had electronic permittivities 15 to 38% too high.", "The indices and the reflectance, at normal incidence, hold well below the gap and above the vibrations, and the polarisability is by Clausius and Mossotti's relation. A single permittivity is a mean over directions, and the single index and the reflectance follow from the mean electronic permittivity. The principal indices are listed lowest first, and the birefringence is their spread.", "Tensors have x along a and y in the plane of a and b, and a Born tensor is that of the atom at its site's listed position, with a row for each direction of the field. An element's sites are numbered in the structure's order.", "The listed frequencies are harmonic, at Γ and transverse, with each degenerate set given once. Stability away from Γ wasn't calculated.", "The static permittivity is for a cell that keeps its shape, so it leaves out any part from a piezoelectric strain.", "The remaining notes are on the crystal's structure and ground state.", "r²SCAN puts Cu's and Ag's filled d levels too high, so such a compound's gap is typically 0.6 to 1.1 eV too narrow, and can close."], "caution": "Some of these results are doubtful; see the notes after them.", "structure": {"cell": {"a": 5.722, "c": 11.45}, "sites": [["Cu", "4c", 0, 0.5, 0], ["Cu", "4e", 0, 0, 0.2463], ["Zr", "2a", 0, 0, 0], ["Se", "8i", 0.2439, 0.2439, 0.3722]], "relaxed_in": "r²SCAN", "starting_structure": "a calculated one from the Alexandria database"}, "values": {"static_permittivity": 9.69, "electronic_permittivity": 8.63, "ionic_permittivity": 1.06, "refractive_index": 2.94, "principal_refractive_indices": [2.933, 2.933, 2.947], "birefringence": 0.014, "reflectance_below_the_gap": 0.242, "electronic_polarisability_Å3_per_formula_unit": 32.1, "static_permittivity_tensor": [[9.7, 0, 0], [0, 9.7, 0], [0, 0, 9.65]], "electronic_permittivity_tensor": [[8.6, 0, 0], [0, 8.6, 0], [0, 0, 8.68]], "born_charges_e": [{"site": "Cu1", "mean": 0.55, "tensor": [[0.72, 0, 0], [0, 0.26, 0], [0, 0, 0.66]]}, {"site": "Cu2", "mean": 0.82, "tensor": [[0.92, 0.06, 0], [0.06, 0.92, 0], [0, 0, 0.63]]}, {"site": "Zr", "mean": 2.34, "tensor": [[2.32, 0, 0], [0, 2.32, 0], [0, 0, 2.36]]}, {"site": "Se", "mean": -1.27, "tensor": [[-1.28, -0.5, -0.53], [-0.5, -1.28, -0.53], [-0.44, -0.44, -1.24]]}], "infrared_active_frequencies_cm-1": [65, 103, 106, 110, 142, 149, 153, 159, 163, 297, 298], "permittivity_that_each_adds": [0.03, 0.07, 0.02, 0.02, 0.06, 0.11, 0.0, 0.24, 0.06, 0.31, 0.14], "other_optical_frequencies_cm-1": [75, 114, 140, 154, 159, 251], "highest_polar_longitudinal_frequency_cm-1": 305}, "ground_state": {"method": "r²SCAN", "program": "dft", "energy_above_hull_meV_per_atom": 53, "magnetic_order": "none"}, "notes_on_the_results": {"notes": ["The k-mesh may be coarse for the vibrations. It wasn't refined further, since a small error in their forces would change the static permittivity by under 4%.", "Of the 1.06 that the ions add to the mean permittivity, 0.31 comes from the vibration at 297 cm⁻¹ (kinetic energy 48% Se and 47% Zr), 0.24 from that at 159 cm⁻¹ (70% Cu and 24% Se) and 0.14 from that at 298 cm⁻¹ (49% Se and 48% Zr). The lowest vibration that adds 0.1 or more is at 149 cm⁻¹ (65% Se and 33% Cu), and adds 0.11. The polar vibrations' mean frequency, weighted by what each adds and taken over inverse squares, is 171 cm⁻¹. That leaves out those under 103 cm⁻¹, which together add only 0.03.", "The lowest optical vibration's kinetic energy is 64% Cu and 35% Se, and the highest one's 49% Se and 48% Zr."]}, "run_times": {"this_property": ["r²SCAN DFPT Γ-point phonons, permittivity and Born charges with their ground state (9 atoms, 75 k-points, further k-points of its own for the field's response): 43 s on 16 vCPUs (Intel Xeon)."]}}